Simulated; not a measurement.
{"formula": "C9H4MnN2O4", "space_group": "P2_1/c", "property": "band gap", "method": {"name": "HSE06, without phonons or spin–orbit coupling", "program": "dft", "known_error": "In our tests on eight chalcogenides of divalent manganese, HSE06 missed the measured gap by 0.3 eV on average, and was about 1 eV too narrow in the one oxide."}, "notes": ["Excitations within a partly filled d shell can absorb light far below this gap.", "Coordinates of k are in the reciprocal axes of the conventional cell.", "The remaining notes are on the crystal's structure and ground state.", "r²SCAN+rVV10 can choose the wrong magnetic order, or give one to a crystal that really has none."], "structure": {"cell": {"a": 10.19, "b": 5.897, "c": 15.686, "beta": 122.75}, "sites": [["Mn", "4e", 0.0777, 0.2149, 0.3335], ["C", "4e", 0.142, 0.6034, 0.4787], ["C", "4e", 0.1853, 0.0726, 0.7017], ["C", "4e", 0.2506, 0.6381, 0.8086], ["C", "4e", 0.3463, 0.015, 0.7879], ["C", "4e", 0.3582, 0.0822, 0.0458], ["C", "4e", 0.3756, 0.689, 0.3431], ["C", "4e", 0.3882, 0.6183, 0.6026], ["C", "4e", 0.4649, 0.1696, 0.8135], ["C", "4e", 0.4765, 0.2386, 0.0735], ["O", "4e", 0.0763, 0.4165, 0.2212], ["O", "4e", 0.1386, 0.6347, 0.7162], ["O", "4e", 0.1607, 0.1098, 0.6168], ["O", "4e", 0.263, 0.4969, 0.8732], ["N", "4e", 0.2019, 0.0856, 0.9679], ["N", "4e", 0.2483, 0.7307, 0.5572], ["H", "4e", 0.0216, 0.6556, 0.4312], ["H", "4e", 0.2249, 0.6176, 0.0791], ["H", "4e", 0.4421, 0.1756, 0.2703], ["H", "4e", 0.4539, 0.1038, 0.5327]], "relaxed_in": "r²SCAN+rVV10", "starting_structure": "a measured one from the Crystallography Open Database"}, "values": {"band_gap_eV": 3.93, "gap_type": "direct", "valence_top_at": "zone-boundary point k = (0, 0.5, 0)", "conduction_bottom_at": "zone-boundary point k = (0, 0.5, 0)", "least_direct_gap_eV": 3.93}, "ground_state": {"method": "r²SCAN+rVV10", "program": "dft", "energy_above_hull_meV_per_atom": 172, "band_gap_eV": 2.37, "magnetic_order": "antiferromagnetic"}, "run_times": {"this_property": ["HSE06 single point with band energies (80 atoms, 12 k-points, bands at 7 k-points, spin-polarised): 2.0 min on 32 vCPUs (AMD EPYC)."]}}